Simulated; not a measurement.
{"formula": "Zr2GaSi", "space_group": "Amm2", "property": "optical response and colour of a metal", "method": {"name": "r²SCAN", "program": "dft", "known_error": "In our tests on 21 metals, its reflectance near 633 nm missed the measured one by 4 percentage points in the median, but by 19 to 28 in copper, TiN and AuAl₂, and in an earlier test by 38 in VN."}, "notes": ["The spectrum is that of independent particles, without local fields or spin–orbit coupling. The free electrons' damping isn't calculated, but taken as 0.1 eV. The transitions between bands are smeared by 0.1 eV, and their lifetimes, which would smooth peaks and dips, are left out.", "A reflectance is a flat surface's at normal incidence, and the colour is that of its mirror reflection in daylight. They and ε are means over polarisations. The film is free-standing and has that mean ε, and the sunlight is AM1.5G. The sphere is far smaller than the wavelength, and a value for a range is a mean over photon energy.", "The lowest plasmon is taken as the first energy at which ε₁ rises through zero with an ε₂ under 2, or under 5 if that zero is sharp. The strongest peak of energy loss can lie far higher. Over 8 eV ε₁ often grazes zero, so the plasmon can be many eV wide, and another zero could have counted. Its energy hasn't been tested against measurement."], "caution": "The crystal's structure or ground state is in some doubt; see the notes after the results.", "values": {"unscreened_plasma_energy_of_free_electrons_eV": 3.72, "least_unscreened_plasma_energy_over_polarisations_eV": 2.86, "polarisation_of_plasmon_and_onset": "along a", "lowest_plasmon_eV": 16.85, "interband_onset_eV": null, "reflectance_percent": {"450 nm": 46, "550 nm": 48, "633 nm": 49, "650 nm": 49}, "permittivity_at_633_nm": {"ε1": 6.2, "ε2": 20}, "interband_ε2": {"0.5 eV": 27, "0.75 eV": 28, "1 eV": 22, "1.25 eV": 20, "1.5 eV": 19, "2 eV": 19, "3 eV": 13, "5 eV": 8.9}, "colour_CIELAB": {"L*": 75, "a*": 1, "b*": 3, "C*": 3}, "sunlight_absorbed_by_an_opaque_piece_percent": 49, "daylight_through_a_10_nm_film_percent": 26, "width_of_hyperbolic_range_eV": 0.0, "absorption_of_a_small_sphere_in_water_um2_per_um3": {"400 to 700 nm": 14, "700 to 1350 nm": 5.8}, "mean_interband_ε2_from_800_to_2500_nm": 23}, "structure": {"cell": {"a": 3.801, "b": 3.848, "c": 10.081}, "sites": [["Zr", "2a", 0, 0, 0], ["Zr", "2b", 0.5, 0, 0.2869], ["Ga", "2a", 0, 0, 0.7241], ["Si", "2b", 0.5, 0, 0.5629]], "relaxed_in": "r²SCAN", "starting_structure": "a calculated one, made by putting other elements into a structure from the Materials Project or the Crystallography Open Database and relaxing it with the learned potential PET-OMat"}, "ground_state": {"method": "r²SCAN", "program": "dft", "energy_above_hull_meV_per_atom": 8, "magnetic_order": "none"}, "notes_on_the_results": {"notes": ["The free electrons' plasma energy is 3.72 eV (4.9 along a, 2.9 along b and 3.1 along c). The plasmon is given for light polarised along a, where the crystal conducts best. That polarisation's ε₁ first rises through zero at 1.23 eV, but with an ε₂ of 15 that is too damped to count as a plasmon. The lowest zero that is sharp, or has little loss, is the plasmon at 16.85 eV.", "Up to 8 eV, the mean ε₂ of the transitions between bands has a local peak of 12 at 6.6 eV. For light polarised along a, the ε₂ of the transitions between bands is already over 1 at 0.3 eV, the lowest energy that is looked at, so no onset is given. A clear window, in which it stays under 1 just above the plasmon, is looked for only where the plasmon lies under 5 eV.", "At 633 nm, depending on the polarisation, it reflects 45% along a, 52% along b and 50% along c, a contrast of 7 points.", "Between 0.5 and 5 eV, a small sphere of it in water absorbs with its most prominent peak at 4.88 eV, where its cross-section for each volume is 48 μm² per μm³ and ε is −0.79 + 7.2i for the polarisation that absorbs most. The sphere's plasmon needs ε₁ near −3.5 and a small ε₂.", "From 0.49 eV to 1.22 eV, ε₁ is negative for one polarisation and positive for another, and that is the widest of several such stretches. But to count as hyperbolic it has to be larger in size than ε₂ in both, and no such range is 0.05 eV wide. Within that stretch it comes nearest at 0.95 eV, where ε is −10 + 19i along a, 12 + 22i along b and 3.2 + 32i along c.", "The remaining notes are on the crystal's structure and ground state.", "The crystal lies 8 meV per atom above another structure of this formula, one from Alexandria in space group P2_1/m."]}, "run_times": {"this_property": ["r²SCAN single point with independent-particle optics (4 atoms, 864 k-points, 33 empty bands, k·p interpolation between the k-points): 6.2 min on 4 vCPUs (AMD EPYC)."]}}